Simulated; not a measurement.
{"material": "Pb(001) on BeAl₂O₄(101) (olivine structure)", "family": "metal films on oxides and halides", "design": {"metal": "Pb(001)", "substrate": "BeAl2O4(101)"}, "interface": "Pb(001) on BeAl₂O₄(101) (olivine structure)", "metal_structure": "fcc", "model": "A clean film on a clean face, at 0 K. It is strained to a common cell with at least six of its atoms to a layer, and never to a smaller one or a multiple of that, even where the two lattices match, so it usually meets the face at many different sites. The work of adhesion is the work to part them, or twice the metal's surface energy if that is less. The contact angle follows from it by the Young–Dupré equation.", "method": "r²SCAN+rVV10 with PAW at 450 eV, in the DFT code. The learned potential PET-MAD searched for the face's reconstruction and the film's placing, and DFT relaxed the lowest that it found, with the ceramic's lower half held and the film's outer layers rigid. There is no dipole correction. Each material's crystal and surface energy, and an insulator's band edges, were calculated once beforehand, and aren't among this design's timed runs.", "check_against_measurements": {"summary": "The work of adhesion was compared with published wetting, mostly read at second hand (Harding 1970, Ogino 1973, Li 1992, Gladkikh 2015, and others). Nearly all is of liquid drops, whose works were divided by 0.78, the median ratio of the liquids' measured tensions to the calculated surface energies. On 46 pairs, changes were 0.73 J/m² off, against 0.84 for predicting none, but changes of substrate alone were no better than predicting none, and Fe, Co and Ni on silica came out about 1 J/m² too low. So the least change is supported only for a change of metal. A single contact angle, fitted to all pairs, does better, at 0.60. Pairs that reacted in the laboratory were left out, though some are allowed here, such as Ti on MgO. The angle was not scored, and the height and the barrier are unchecked. Three pairs that were found later, on Y₂O₃ and BaTiO₃, were missed by 0.4 to 0.6 J/m², and leave those figures nearly as they are. Only 16 of the listed crystals were compared, so the rest are unchecked, as are films of Sb, Bi and compounds.", "properties": {"work of adhesion": {"bar": "missed, with an error in a change of 0.73 J/m² where at most 0.45 was allowed, and 73% of signs right where 80% were needed", "least_change_taken_as_resolved": "0.8 J/m²"}}, "failed": {"a work of adhesion's change between two substrates": "an error in a change of 0.68 J/m², against a bar of 0.45 and 0.60 for predicting no change"}}, "work_of_adhesion_J_per_m2": 0.53, "work_to_part_J_per_m2": 0.53, "work_to_part_before_sides_relax_J_per_m2": 0.8, "work_to_part_by_PET_MAD_J_per_m2": 0.27, "given_back_as_sides_relax_J_per_m2": {"film": 0.09, "ceramic": 0.17}, "contact_angle_degrees": 82, "metal_surface_energy_J_per_m2": 0.47, "ceramic_surface_energy_mean_of_both_faces_J_per_m2": 2.5, "first_layer_above_highest_ceramic_atom_angstrom": 1.82, "first_layer_to_nearest_ceramic_atom": {"Pb–Be": {"least_angstrom": 2.8, "mean_angstrom": 3.39, "film_atoms": 9, "film_atoms_near_the_least": 4, "near_means_within_angstrom": 0.35}, "Pb–O": {"least_angstrom": 2.62, "mean_angstrom": 3.04, "film_atoms": 9, "film_atoms_near_the_least": 4, "near_means_within_angstrom": 0.35}, "Pb–Al": {"least_angstrom": 3.28, "mean_angstrom": 3.81, "film_atoms": 9, "film_atoms_near_the_least": 2, "near_means_within_angstrom": 0.35}}, "in_the_top_angstrom_of_a_cell_of_the_bare_face": "2 Be and 4 O", "area_angstrom2": 113.3, "film_principal_strains": [0.0399, -0.013], "angle_as_laid_between_film_shortest_in_plane_bond_and_face_shortest_repeat_degrees": 0.0, "k_mesh": [3, 3, 1], "electron_barrier_with_HSE06_edges_eV": 4.48, "ceramic_HSE06_gap_on_its_mesh_eV": 8.39, "barrier_range_over_the_middle_atoms_eV": 0.6, "barrier_definition": "The bulk's HSE06 conduction edge, lined up on the electrostatic potential at the slab's middle atoms, less the slab's r²SCAN+rVV10 Fermi level. The range is the span of those atoms' line-ups. That span is between single sites of a thin, relaxed slab, and isn't the mean's error. In 173 test designs the innermost atoms alone moved the mean by at most about 0.25 eV.", "bulk_HSE06_and_r2SCAN_edges_seconds_on_16_CPUs": 66, "crystals": ["BeAl₂O₄ is indexed in Pnma, with a = 9.386 Å, b = 5.464 Å, c = 4.415 Å, as DFT relaxed it. It started from the Crystallography Open Database's entry 9005861, which PET-MAD relaxed first."], "structure_relaxed_by_PET_MAD": {"cell_angstrom": [[-10.372, 0.0, 0.0], [0.0, -10.928, 0.0], [0.0, 0.0, 32.575]], "elements": ["Be", "Be", "O", "O", "O", "O", "Be", "Be", "O", "O", "O", "O", "Al", "Al", "Al", "Al", "O", "O", "O", "O", "O", "O", "O", "O", "Al", "Al", "Al", "Al", "Al", "Al", "Al", "Al", "O", "O", "O", "O", "O", "O", "O", "O", "Al", "Al", "Al", "Al", "O", "O", "O", "O", "Be", "Be", "O", "O", "O", "O", "Be", "Be", "Be", "Be", "O", "O", "O", "O", "Be", "Be", "O", "O", "O", "O", "Al", "Al", "Al", "Al", "O", "O", "O", "O", "O", "O", "O", "O", "Al", "Al", "Al", "Al", "Al", "Al", "Al", "Al", "O", "O", "O", "O", "O", "O", "O", "O", "Al", "Al", "Al", "Al", "O", "O", "O", "O", "Be", "Be", "O", "O", "O", "O", "Be", "Be", "Be", "Be", "O", "O", "O", "O", "Be", "Be", "O", "O", "O", "O", "Al", "Al", "Al", "Al", "O", "O", "O", "O", "O", "O", "O", "O", "Al", "Al", "Al", "Al", "Al", "Al", "Al", "Al", "O", "O", "O", "O", "O", "O", "O", "O", "Al", "Al", "Al", "Al", "O", "O", "O", "O", "Be", "Be", "O", "O", "O", "O", "Be", "Be", "Pb", "Pb", "Pb", "Pb", "Pb", "Pb", "Pb", "Pb", "Pb", "Pb", "Pb", "Pb", "Pb", "Pb", "Pb", "Pb", "Pb", "Pb", "Pb", "Pb", "Pb", "Pb", "Pb", "Pb", "Pb", "Pb", "Pb", "Pb", "Pb", "Pb", "Pb", "Pb", "Pb", "Pb", "Pb", "Pb"], "positions_angstrom": [[-4.685, -4.097, 5.5], [-4.685, -9.561, 5.5], [-4.823, -0.037, 5.797], [-4.823, -5.5, 5.797], [-4.823, -2.692, 5.797], [-4.823, -8.156, 5.797], [-7.535, -4.097, 6.229], [-7.535, -9.561, 6.229], [-9.052, -4.098, 6.188], [-9.052, -9.562, 6.188], [-9.594, -1.366, 6.244], [-9.594, -6.83, 6.244], [-0.918, -1.366, 6.787], [-0.918, -6.83, 6.787], [-5.936, -1.365, 6.508], [-5.936, -6.829, 6.508], [-2.63, -1.365, 6.742], [-2.63, -6.829, 6.742], [-2.621, -4.097, 6.972], [-2.621, -9.561, 6.972], [-7.116, -5.442, 6.949], [-7.116, -10.906, 6.949], [-7.116, -2.753, 6.95], [-7.116, -8.217, 6.95], [-9.011, -5.476, 7.374], [-9.011, -0.012, 7.374], [-9.011, -2.72, 7.374], [-9.011, -8.184, 7.374], [-3.685, -5.478, 7.411], [-3.685, -0.014, 7.411], [-3.685, -2.716, 7.412], [-3.685, -8.18, 7.412], [-0.466, -0.06, 7.964], [-0.466, -5.524, 7.964], [-0.466, -2.672, 7.964], [-0.466, -8.136, 7.964], [-4.872, -1.365, 7.986], [-4.872, -6.829, 7.986], [-4.85, -4.097, 8.235], [-4.85, -9.561, 8.235], [-1.513, -4.098, 8.574], [-1.513, -9.562, 8.574], [-6.643, -4.097, 8.639], [-6.643, -9.561, 8.639], [-8.539, -4.098, 8.664], [-8.539, -9.562, 8.664], [-8.842, -1.366, 8.751], [-8.842, -6.83, 8.751], [-0.083, -1.366, 8.95], [-0.083, -6.83, 8.95], [-2.877, -5.382, 9.176], [-2.877, -10.846, 9.176], [-2.877, -2.813, 9.176], [-2.877, -8.277, 9.176], [-5.576, -1.366, 9.389], [-5.576, -6.829, 9.389], [-3.826, -4.097, 9.554], [-3.826, -9.561, 9.554], [-6.537, -0.096, 9.787], [-6.537, -5.56, 9.787], [-6.537, -2.635, 9.787], [-6.537, -8.099, 9.787], [-9.226, -4.098, 10.092], [-9.226, -9.562, 10.092], [-0.539, -4.098, 10.186], [-0.539, -9.562, 10.186], [-0.815, -1.366, 10.292], [-0.815, -6.83, 10.292], [-2.761, -1.366, 10.375], [-2.761, -6.83, 10.375], [-7.964, -1.366, 10.407], [-7.964, -6.83, 10.407], [-4.586, -1.366, 10.731], [-4.586, -6.83, 10.731], [-4.471, -4.098, 10.99], [-4.471, -9.562, 10.99], [-8.955, -5.379, 11.11], [-8.955, -10.843, 11.11], [-8.955, -2.817, 11.11], [-8.955, -8.281, 11.11], [-0.453, -5.464, 11.482], [-0.453, 0.0, 11.482], [-0.453, -2.732, 11.482], [-0.453, -8.196, 11.482], [-5.639, -5.464, 11.482], [-5.639, 0.0, 11.482], [-5.639, -2.732, 11.482], [-5.639, -8.196, 11.482], [-2.328, -0.084, 11.898], [-2.328, -5.551, 11.897], [-2.328, -2.645, 11.898], [-2.328, -8.111, 11.899], [-6.794, -1.365, 11.98], [-6.794, -6.83, 11.98], [-6.688, -4.098, 12.238], [-6.685, -9.562, 12.25], [-3.323, -4.098, 12.566], [-3.326, -9.562, 12.573], [-8.514, -4.099, 12.594], [-8.514, -9.562, 12.594], [-0.091, -4.098, 12.675], [-0.094, -9.562, 12.678], [-0.364, -1.365, 12.786], [-0.364, -6.831, 12.786], [-2.045, -1.363, 12.891], [-2.044, -6.832, 12.891], [-4.738, -5.367, 13.19], [-4.738, -10.832, 13.198], [-4.738, -2.83, 13.19], [-4.737, -8.293, 13.198], [-7.45, -1.365, 13.415], [-7.45, -6.833, 13.416], [-5.709, -4.098, 13.58], [-5.703, -9.562, 13.601], [-8.394, -0.074, 13.8], [-8.397, -5.547, 13.794], [-8.397, -2.652, 13.794], [-8.394, -8.124, 13.802], [-0.828, -4.099, 14.009], [-0.84, -9.563, 14.011], [-2.442, -4.098, 14.239], [-2.453, -9.563, 14.254], [-2.732, -1.362, 14.339], [-2.732, -6.834, 14.339], [-4.636, -1.373, 14.341], [-4.636, -6.824, 14.341], [-9.753, -1.366, 14.39], [-9.752, -6.831, 14.39], [-6.426, -1.361, 14.736], [-6.426, -6.837, 14.737], [-6.401, -4.099, 14.98], [-6.381, -9.564, 15.025], [-0.449, -5.4, 15.006], [-0.45, -10.864, 15.009], [-0.449, -2.797, 15.005], [-0.451, -8.261, 15.008], [-2.278, -5.451, 15.583], [-2.282, -10.923, 15.603], [-2.276, -2.743, 15.584], [-2.283, -8.201, 15.602], [-7.578, -5.469, 15.585], [-7.569, -10.941, 15.581], [-7.58, -2.73, 15.583], [-7.568, -8.186, 15.585], [-4.134, -0.039, 16.092], [-4.126, -5.485, 16.042], [-4.128, -2.71, 16.045], [-4.134, -8.157, 16.093], [-8.695, -1.366, 15.972], [-8.695, -6.832, 15.973], [-8.634, -4.099, 16.253], [-8.628, -9.564, 16.273], [-5.331, -4.1, 16.453], [-5.311, -9.561, 16.521], [-10.336, -4.099, 16.161], [-10.337, -9.561, 16.155], [-1.658, -4.098, 16.764], [-1.664, -9.561, 16.756], [-2.175, -1.379, 16.824], [-2.177, -6.817, 16.823], [-3.744, -1.386, 16.887], [-3.75, -6.809, 16.888], [-6.448, -5.449, 17.116], [-6.48, -10.915, 17.184], [-6.453, -2.75, 17.115], [-6.482, -8.215, 17.184], [-6.302, -1.384, 17.67], [-6.324, -6.816, 17.677], [-11.498, -9.634, 19.499], [-11.608, -6.183, 19.24], [-11.613, -13.074, 19.251], [-7.976, -9.624, 19.227], [-8.259, -6.004, 19.68], [-8.258, -13.262, 19.638], [-14.858, -9.633, 19.701], [-14.9, -6.184, 19.737], [-14.915, -13.071, 19.726], [-13.188, -11.413, 21.968], [-13.18, -7.86, 21.967], [-13.261, -4.167, 21.725], [-9.794, -11.391, 21.892], [-9.789, -7.897, 21.898], [-9.898, -4.162, 21.871], [-6.398, -11.382, 21.871], [-6.383, -7.88, 21.884], [-6.369, -4.16, 21.788], [-11.522, -9.631, 24.598], [-11.522, -5.988, 24.598], [-11.522, -13.274, 24.598], [-8.065, -9.631, 24.598], [-8.065, -5.988, 24.598], [-8.065, -13.274, 24.598], [-14.98, -9.631, 24.598], [-14.98, -5.988, 24.598], [-14.98, -13.274, 24.598], [-13.251, -11.452, 27.075], [-13.251, -7.81, 27.075], [-13.251, -4.167, 27.075], [-9.794, -11.452, 27.075], [-9.794, -7.81, 27.075], [-9.794, -4.167, 27.075], [-6.336, -11.452, 27.075], [-6.336, -7.81, 27.075], [-6.336, -4.167, 27.075]]}, "structure_relaxed_by_DFT": {"cell_angstrom": [[-10.372, 0.0, 0.0], [0.0, -10.928, 0.0], [0.0, 0.0, 32.575]], "elements": ["Be", "Be", "O", "O", "O", "O", "Be", "Be", "O", "O", "O", "O", "Al", "Al", "Al", "Al", "O", "O", "O", "O", "O", "O", "O", "O", "Al", "Al", "Al", "Al", "Al", "Al", "Al", "Al", "O", "O", "O", "O", "O", "O", "O", "O", "Al", "Al", "Al", "Al", "O", "O", "O", "O", "Be", "Be", "O", "O", "O", "O", "Be", "Be", "Be", "Be", "O", "O", "O", "O", "Be", "Be", "O", "O", "O", "O", "Al", "Al", "Al", "Al", "O", "O", "O", "O", "O", "O", "O", "O", "Al", "Al", "Al", "Al", "Al", "Al", "Al", "Al", "O", "O", "O", "O", "O", "O", "O", "O", "Al", "Al", "Al", "Al", "O", "O", "O", "O", "Be", "Be", "O", "O", "O", "O", "Be", "Be", "Be", "Be", "O", "O", "O", "O", "Be", "Be", "O", "O", "O", "O", "Al", "Al", "Al", "Al", "O", "O", "O", "O", "O", "O", "O", "O", "Al", "Al", "Al", "Al", "Al", "Al", "Al", "Al", "O", "O", "O", "O", "O", "O", "O", "O", "Al", "Al", "Al", "Al", "O", "O", "O", "O", "Be", "Be", "O", "O", "O", "O", "Be", "Be", "Pb", "Pb", "Pb", "Pb", "Pb", "Pb", "Pb", "Pb", "Pb", "Pb", "Pb", "Pb", "Pb", "Pb", "Pb", "Pb", "Pb", "Pb", "Pb", "Pb", "Pb", "Pb", "Pb", "Pb", "Pb", "Pb", "Pb", "Pb", "Pb", "Pb", "Pb", "Pb", "Pb", "Pb", "Pb", "Pb"], "positions_angstrom": [[-4.685, -4.097, 5.5], [-4.685, -9.561, 5.5], [-4.823, -0.037, 5.797], [-4.823, -5.5, 5.797], [-4.823, -2.692, 5.797], [-4.823, -8.156, 5.797], [-7.535, -4.097, 6.229], [-7.535, -9.561, 6.229], [-9.052, -4.098, 6.188], [-9.052, -9.562, 6.188], [-9.594, -1.366, 6.244], [-9.594, -6.83, 6.244], [-0.918, -1.366, 6.787], [-0.918, -6.83, 6.787], [-5.936, -1.365, 6.508], [-5.936, -6.829, 6.508], [-2.63, -1.365, 6.742], [-2.63, -6.829, 6.742], [-2.621, -4.097, 6.972], [-2.621, -9.561, 6.972], [-7.116, -5.442, 6.949], [-7.116, -10.906, 6.949], [-7.116, -2.753, 6.95], [-7.116, -8.217, 6.95], [-9.011, -5.476, 7.374], [-9.011, -0.012, 7.374], [-9.011, -2.72, 7.374], [-9.011, -8.184, 7.374], [-3.685, -5.478, 7.411], [-3.685, -0.014, 7.411], [-3.685, -2.716, 7.412], [-3.685, -8.18, 7.412], [-0.466, -0.06, 7.964], [-0.466, -5.524, 7.964], [-0.466, -2.672, 7.964], [-0.466, -8.136, 7.964], [-4.872, -1.365, 7.986], [-4.872, -6.829, 7.986], [-4.85, -4.097, 8.235], [-4.85, -9.561, 8.235], [-1.513, -4.098, 8.574], [-1.513, -9.562, 8.574], [-6.643, -4.097, 8.639], [-6.643, -9.561, 8.639], [-8.539, -4.098, 8.664], [-8.539, -9.562, 8.664], [-8.842, -1.366, 8.751], [-8.842, -6.83, 8.751], [-0.083, -1.366, 8.95], [-0.083, -6.83, 8.95], [-2.877, -5.382, 9.176], [-2.877, -10.846, 9.176], [-2.877, -2.813, 9.176], [-2.877, -8.277, 9.176], [-5.576, -1.366, 9.389], [-5.576, -6.829, 9.389], [-3.826, -4.097, 9.554], [-3.826, -9.561, 9.554], [-6.537, -0.096, 9.787], [-6.537, -5.56, 9.787], [-6.537, -2.635, 9.787], [-6.537, -8.099, 9.787], [-9.226, -4.098, 10.092], [-9.226, -9.562, 10.092], [-0.539, -4.098, 10.186], [-0.539, -9.562, 10.186], [-0.815, -1.366, 10.292], [-0.815, -6.83, 10.292], [-2.761, -1.366, 10.375], [-2.761, -6.83, 10.375], [-7.964, -1.366, 10.407], [-7.964, -6.83, 10.407], [-4.586, -1.366, 10.731], [-4.586, -6.83, 10.731], [-4.471, -4.098, 10.99], [-4.471, -9.562, 10.99], [-8.955, -5.379, 11.11], [-8.955, -10.843, 11.11], [-8.955, -2.817, 11.11], [-8.955, -8.281, 11.11], [-0.453, -5.464, 11.482], [-0.453, 0.0, 11.482], [-0.453, -2.732, 11.482], [-0.453, -8.196, 11.482], [-5.639, -5.464, 11.482], [-5.639, 0.0, 11.482], [-5.639, -2.732, 11.482], [-5.639, -8.196, 11.482], [-2.326, -0.085, 11.884], [-2.326, -5.549, 11.884], [-2.326, -2.648, 11.884], [-2.326, -8.112, 11.884], [-6.798, -1.366, 11.972], [-6.798, -6.831, 11.973], [-6.689, -4.098, 12.227], [-6.688, -9.562, 12.236], [-3.324, -4.099, 12.566], [-3.326, -9.563, 12.568], [-8.513, -4.099, 12.597], [-8.514, -9.562, 12.597], [-0.092, -4.098, 12.674], [-0.094, -9.562, 12.676], [-0.364, -1.366, 12.782], [-0.364, -6.831, 12.782], [-2.048, -1.366, 12.882], [-2.048, -6.832, 12.882], [-4.738, -5.371, 13.183], [-4.738, -10.834, 13.187], [-4.738, -2.826, 13.183], [-4.738, -8.291, 13.188], [-7.452, -1.365, 13.409], [-7.452, -6.833, 13.41], [-5.706, -4.099, 13.572], [-5.703, -9.563, 13.588], [-8.4, -0.076, 13.789], [-8.401, -5.548, 13.785], [-8.401, -2.65, 13.784], [-8.399, -8.122, 13.79], [-0.822, -4.1, 14.016], [-0.829, -9.563, 14.019], [-2.438, -4.1, 14.226], [-2.447, -9.564, 14.229], [-2.726, -1.366, 14.318], [-2.726, -6.833, 14.319], [-4.635, -1.368, 14.356], [-4.635, -6.829, 14.356], [-9.762, -1.366, 14.392], [-9.761, -6.833, 14.392], [-6.433, -1.36, 14.728], [-6.432, -6.839, 14.728], [-6.408, -4.1, 14.96], [-6.393, -9.564, 14.998], [-0.451, -5.401, 15.008], [-0.453, -10.865, 15.012], [-0.452, -2.798, 15.007], [-0.453, -8.262, 15.012], [-2.28, -5.454, 15.573], [-2.288, -10.926, 15.58], [-2.28, -2.746, 15.572], [-2.288, -8.204, 15.579], [-7.582, -5.468, 15.571], [-7.577, -10.939, 15.567], [-7.583, -2.731, 15.568], [-7.576, -8.189, 15.57], [-4.154, -0.053, 16.026], [-4.135, -5.492, 16.003], [-4.135, -2.71, 16.002], [-4.152, -8.15, 16.026], [-8.698, -1.366, 15.965], [-8.697, -6.834, 15.966], [-8.636, -4.1, 16.234], [-8.636, -9.564, 16.246], [-5.33, -4.102, 16.428], [-5.314, -9.563, 16.476], [-10.343, -4.099, 16.176], [-10.355, -9.564, 16.182], [-1.678, -4.1, 16.754], [-1.708, -9.564, 16.728], [-2.193, -1.378, 16.806], [-2.193, -6.824, 16.807], [-3.766, -1.389, 16.864], [-3.768, -6.814, 16.865], [-6.45, -5.449, 17.094], [-6.487, -10.905, 17.164], [-6.452, -2.752, 17.093], [-6.484, -8.225, 17.162], [-6.312, -1.383, 17.64], [-6.321, -6.819, 17.642], [-11.404, -9.611, 19.48], [-11.6, -6.252, 19.177], [-11.601, -12.981, 19.175], [-8.02, -9.609, 19.167], [-8.361, -6.034, 19.576], [-8.362, -13.212, 19.55], [-14.819, -9.622, 19.64], [-14.916, -6.181, 19.708], [-14.91, -13.044, 19.694], [-13.197, -11.363, 21.868], [-13.196, -7.877, 21.868], [-13.262, -4.153, 21.608], [-9.818, -11.36, 21.854], [-9.815, -7.89, 21.866], [-9.892, -4.153, 21.75], [-6.434, -11.394, 21.751], [-6.43, -7.853, 21.761], [-6.478, -4.149, 21.637], [-11.522, -9.629, 24.347], [-11.522, -5.986, 24.347], [-11.522, -13.272, 24.347], [-8.065, -9.629, 24.347], [-8.065, -5.986, 24.347], [-8.065, -13.272, 24.347], [-14.98, -9.629, 24.347], [-14.98, -5.986, 24.347], [-14.98, -13.272, 24.347], [-13.251, -11.45, 26.824], [-13.251, -7.808, 26.824], [-13.251, -4.165, 26.824], [-9.793, -11.45, 26.824], [-9.793, -7.808, 26.824], [-9.793, -4.165, 26.824], [-6.336, -11.45, 26.824], [-6.336, -7.808, 26.824], [-6.336, -4.165, 26.824]]}, "run_times": ["search of a film's placings with PET-MAD (204 atoms): 146 s on 16 vCPUs (Intel Xeon).", "r²SCAN+rVV10 relaxation of a slab, 5 runs (36 to 204 atoms): 33 to 677 s each on 16 vCPUs (AMD EPYC, Intel Xeon).", "r²SCAN+rVV10 levels of a slab (204 atoms): 192 s on 16 vCPUs (AMD EPYC)."]}